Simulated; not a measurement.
{"formula": "Pd14CuAs", "space_group": "Amm2", "property": "plasma frequency and Fermi velocity", "method": {"name": "r²SCAN", "program": "The DFT code and BoltzTraP2 26.3.1", "known_error": "In our tests on 28 metals, its plasma frequencies missed the measured ones by 13% in the median and were mostly too high, most of all in the magnets Fe and FeSn, at 1.7 and 2.6 times the measured."}, "notes": ["BoltzTraP2 interpolated the bands from 7443 irreducible k-points. The sums over the Fermi surface are at 300 K, without spin–orbit coupling. The plasma frequency is Drude's, unscreened. All electrons are taken to have one mean free path λ, which isn't calculated. Correlations that make electrons heavier are left out."], "structure": {"cell": {"a": 8.952, "b": 5.727, "c": 9.24}, "sites": [["Pd", "2a", 0, 0, 0], ["Pd", "2a", 0, 0, 0.4946], ["Pd", "4c", 0.2436, 0, 0.6803], ["Pd", "4c", 0.248, 0, 0.1899], ["Pd", "4d", 0, 0.2485, 0.7505], ["Pd", "4e", 0.5, 0.2466, 0.6506], ["Pd", "8f", 0.268, 0.2431, 0.9346], ["Cu", "2b", 0.5, 0, 0.3917], ["As", "2b", 0.5, 0, 0.8846]], "relaxed_in": "r²SCAN", "starting_structure": "a calculated one from the Alexandria database"}, "values": {"plasma_frequency_eV": 3.12, "rms_fermi_velocity_1e5_m_per_s": 2.16, "resistivity_times_mean_free_path_1e-16_ohm_m2": 12.5, "lowest_plasma_frequency_eV": 2.68, "highest_plasma_frequency_eV": 3.34, "resistivity_times_mean_free_path_along_best_axis_1e-16_ohm_m2": 11.1, "resistivity_times_mean_free_path_along_worst_axis_1e-16_ohm_m2": 15.4}, "ground_state": {"method": "r²SCAN", "program": "dft", "energy_above_hull_meV_per_atom": 51, "magnetic_order": "none"}, "notes_on_the_results": {"notes": ["The plasma frequency is 3.34 eV along b, 3.30 along c and 2.68 along a, with a root mean square of 3.12. On their own k-mesh, these sums have 1.18 states per eV and atom at the Fermi level.", "The resistivity times λ is 11.1 × 10⁻¹⁶ Ω m² along c, 11.7 along b and 15.4 along a, with a harmonic mean of 12.5."]}, "run_times": {"this_property": ["r²SCAN single point with band energies, 29 runs (16 atoms, 180 k-points): from 19 s (bands at 70 k-points) to 3.5 min (bands at 531 k-points) on 16 vCPUs, summing to 49 min.", "BoltzTraP2, band interpolation and Boltzmann transport, 5 runs (16 atoms, 17 bands): from 3 s (70 irreducible k-points) to 42 s (2,763 irreducible k-points) on 4 vCPUs (AMD EPYC), summing to 61 s.", "BoltzTraP2, band interpolation and Boltzmann transport (16 atoms, 17 bands, 7,443 irreducible k-points): 3.0 min on 32 vCPUs (Intel Xeon).", "Together these used 15 vCPU-hours."]}}